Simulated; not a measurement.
{"series": "Scattering at one chosen face of each conductor, with a quarter of a further layer, on random sites", "what_changes": "the conductor, and with it the face", "about": "These values are gathered from the members' own records, and the series may have further members that aren't given here. A pair of members is compared in the methods that have both. The methods disagree on it if two put it in opposite orders, each by more than any stated margin, and it's otherwise too close to tell if one is within that margin. Signs are counted likewise. A percentage is null where the mean size is within the margin. Agreement between methods doesn't show that they're right.", "quantities": [{"quantity": "drift_lost", "methods_and_checks": ["Plane-wave PAW DFT in the DFT code gave the probabilities with which the face reflects each Bloch state at the Fermi level of a half-infinite crystal into each other one. Boltzmann's equation then gave what that costs a current along the face, with the crystal's own band velocities and one mean free path for all states. Nothing is fitted. Structures were relaxed in r²SCAN (with rVV10 under a sheet), in cells about 1 nm wide, but for steps and ordered layers. A learned potential first relaxed any defects and roughness, and annealed or melted any cover that was laid at random, which may have ordered. All methods share those structures. Faces and their endings were chosen by their geometry, and not by their energies. drift_lost is 0 for a face that keeps every electron's velocity along it, and 1 for a diffuse one, and it passes 1 where electrons are turned back. One minus it is the specularity that gives a thick film the same resistivity under Fuchs' boundary condition on this crystal's own Fermi surface. That isn't the one that the free-electron formula would fit, nor the share that keeps its wavevector. The added resistivity times the thickness is for one such face on a film that is much thicker than the mean free path, and doesn't depend on that path. Both are means over the current's directions in the face, unless one is named. A point defect's cross-section is the rise in drift_lost over the flat bare face's, times the area for each defect. The atoms are frozen. Left out are roughness on scales beyond the cell, any conduction by surface states or by a covering layer itself, collisions while an electron lingers at the face, and a thin film's own quantised bands. This method missed its lab check. The main method differed from 14 measured rises in resistivity of thin single-crystal films, of 6 elemental metals, by a factor of 1.8 on average (all too low), with a guessed roughness or cover and the other face diffuse. In the one magnet it was over fourfold too low. It differed from 12 measured effects of covering or roughening a face by a factor of 2.0 on average, and on differences between one metal's covers did hardly better than predicting none. Nearly all of those measurements are from one laboratory. No compound has a firm check. Earlier calculations of scattering at faces missed too. For adsorbates in eight small cells, a cutoff of 570 eV, a thicker slab and a denser self-consistent mesh each moved drift_lost by at most 1.5%, four times the summed k-points by at most 3% (but one bare face's by 7%), and a deeper and finer relaxation by at most 6%. Cells 1.5 times as wide moved it by at most 3% for four rough faces and by +13% for an oxidised one, and raised four lone adsorbates' cross-sections by 0 to 23%. A smearing of 0.2 eV can itself change a face's reflections. Quantum wave packets, in tight-binding models fitted to DFT, were run on wide unrelaxed films 4 to 10 nm thick, with a lifetime of 15 fs. Their rise over the bulk's resistivity was the following multiple of this model's for the same finite film: 1.07 to 1.4 for rough Cu(111) and Cu(100), 1.4 to 1.6 for rough Rh(111), 1.6 to 2.4 for rough Mo(100), 0.8 to 0.9 for flat Cu(111), 1.2 to 1.3 for flat Rh(111), and 1.6 to 1.9 for flat Mo(100). On flat Cu(100) they gave a rise of 2 to 4%, where this model gives under 0.5%."], "members": [{"member": "Cu(111)", "note": "A whole layer of the conductor is 2.06 Å thick.", "r²SCAN": 0.531, "PBEsol": 0.534, "LAK": 0.534}, {"member": "Al(111)", "note": "A whole layer of the conductor is 2.31 Å thick.", "r²SCAN": 0.763, "PBEsol": 0.764, "LAK": 0.775}, {"member": "Co(0001)"}, {"member": "CoAl(110)"}, {"member": "CoSi2(111), ending in Si that lies 0.77 Å above the next layer, of Co", "note": "A whole layer of the conductor is 3.07 Å thick.", "r²SCAN": 0.815, "PBEsol": 0.821, "LAK": 0.812}, {"member": "CuAl2(110), ending in Al that lies 1.35 Å above the next layer, of Al (cut 1)", "note": "A whole layer of the conductor is 4.24 Å thick.", "r²SCAN": 0.843, "PBEsol": 0.832, "LAK": 0.84}, {"member": "Ir(111)", "note": "A whole layer of the conductor is 2.22 Å thick.", "r²SCAN": 0.832, "PBEsol": 0.834, "LAK": 0.837, "PBEsol+SOC": 0.817}, {"member": "IrAl(110)", "note": "A whole layer of the conductor is 2.12 Å thick. Its own record has a doubt."}, {"member": "Mo(110)", "note": "A whole layer of the conductor is 2.23 Å thick.", "r²SCAN": 0.728, "PBEsol": 0.744, "LAK": 0.72}, {"member": "NiAl(110)", "note": "A whole layer of the conductor is 2.02 Å thick.", "r²SCAN": 0.655, "PBEsol": 0.632, "LAK": 0.671}, {"member": "NiSi(010)", "note": "A whole layer of the conductor is 1.67 Å thick. Its two samples' drift_lost differs by 0.05.", "r²SCAN": 0.889, "PBEsol": 0.889, "LAK": 0.882}, {"member": "NiSi2(111), ending in Si that lies 0.78 Å above the next layer, of Ni", "note": "A whole layer of the conductor is 3.11 Å thick. Its two samples' drift_lost differs by 0.07.", "r²SCAN": 0.692, "PBEsol": 0.701, "LAK": 0.701}, {"member": "Rh(111)", "note": "A whole layer of the conductor is 2.19 Å thick.", "r²SCAN": 0.878, "PBEsol": 0.868, "LAK": 0.905}, {"member": "RhAl(110)", "note": "A whole layer of the conductor is 2.11 Å thick. Its own record has a doubt."}, {"member": "Ru(0001)", "note": "A whole layer of the conductor is 2.13 Å thick.", "r²SCAN": 0.705, "PBEsol": 0.709, "LAK": 0.698}, {"member": "RuAl(110)", "note": "A whole layer of the conductor is 2.11 Å thick. Its two samples' drift_lost differs by 0.07.", "r²SCAN": 0.724, "PBEsol": 0.731, "LAK": 0.733}, {"member": "TiSi2(001)", "note": "A whole layer of the conductor is 2.13 Å thick. In this cell the flat bare face is reconstructed, with its outermost atoms 0.16 Å rms off the crystal's period. It may differ in another cell or when warm. Its own record has a further doubt.", "r²SCAN": 0.723, "PBEsol": 0.731, "LAK": 0.727}, {"member": "W(110)", "note": "A whole layer of the conductor is 2.24 Å thick.", "r²SCAN": 0.68, "PBEsol": 0.706, "LAK": 0.67, "PBEsol+SOC": 0.713}]}, {"quantity": "one face's added resistivity times the film's thickness, in µΩ cm nm", "methods_and_checks": ["Plane-wave PAW DFT in the DFT code gave the probabilities with which the face reflects each Bloch state at the Fermi level of a half-infinite crystal into each other one. Boltzmann's equation then gave what that costs a current along the face, with the crystal's own band velocities and one mean free path for all states. Nothing is fitted. Structures were relaxed in r²SCAN (with rVV10 under a sheet), in cells about 1 nm wide, but for steps and ordered layers. A learned potential first relaxed any defects and roughness, and annealed or melted any cover that was laid at random, which may have ordered. All methods share those structures. Faces and their endings were chosen by their geometry, and not by their energies. drift_lost is 0 for a face that keeps every electron's velocity along it, and 1 for a diffuse one, and it passes 1 where electrons are turned back. One minus it is the specularity that gives a thick film the same resistivity under Fuchs' boundary condition on this crystal's own Fermi surface. That isn't the one that the free-electron formula would fit, nor the share that keeps its wavevector. The added resistivity times the thickness is for one such face on a film that is much thicker than the mean free path, and doesn't depend on that path. Both are means over the current's directions in the face, unless one is named. A point defect's cross-section is the rise in drift_lost over the flat bare face's, times the area for each defect. The atoms are frozen. Left out are roughness on scales beyond the cell, any conduction by surface states or by a covering layer itself, collisions while an electron lingers at the face, and a thin film's own quantised bands. This method missed its lab check. The main method differed from 14 measured rises in resistivity of thin single-crystal films, of 6 elemental metals, by a factor of 1.8 on average (all too low), with a guessed roughness or cover and the other face diffuse. In the one magnet it was over fourfold too low. It differed from 12 measured effects of covering or roughening a face by a factor of 2.0 on average, and on differences between one metal's covers did hardly better than predicting none. Nearly all of those measurements are from one laboratory. No compound has a firm check. Earlier calculations of scattering at faces missed too. For adsorbates in eight small cells, a cutoff of 570 eV, a thicker slab and a denser self-consistent mesh each moved drift_lost by at most 1.5%, four times the summed k-points by at most 3% (but one bare face's by 7%), and a deeper and finer relaxation by at most 6%. Cells 1.5 times as wide moved it by at most 3% for four rough faces and by +13% for an oxidised one, and raised four lone adsorbates' cross-sections by 0 to 23%. A smearing of 0.2 eV can itself change a face's reflections. Quantum wave packets, in tight-binding models fitted to DFT, were run on wide unrelaxed films 4 to 10 nm thick, with a lifetime of 15 fs. Their rise over the bulk's resistivity was the following multiple of this model's for the same finite film: 1.07 to 1.4 for rough Cu(111) and Cu(100), 1.4 to 1.6 for rough Rh(111), 1.6 to 2.4 for rough Mo(100), 0.8 to 0.9 for flat Cu(111), 1.2 to 1.3 for flat Rh(111), and 1.6 to 1.9 for flat Mo(100). On flat Cu(100) they gave a rise of 2 to 4%, where this model gives under 0.5%."], "members": [{"member": "Cu(111)", "note": "A whole layer of the conductor is 2.06 Å thick.", "r²SCAN": 6.19, "PBEsol": 6.17, "LAK": 6.27}, {"member": "Al(111)", "note": "A whole layer of the conductor is 2.31 Å thick.", "r²SCAN": 7.23, "PBEsol": 6.82, "LAK": 7.49}, {"member": "Co(0001)"}, {"member": "CoAl(110)"}, {"member": "CoSi2(111), ending in Si that lies 0.77 Å above the next layer, of Co", "note": "A whole layer of the conductor is 3.07 Å thick.", "r²SCAN": 15.39, "PBEsol": 15.26, "LAK": 15.47}, {"member": "CuAl2(110), ending in Al that lies 1.35 Å above the next layer, of Al (cut 1)", "note": "A whole layer of the conductor is 4.24 Å thick.", "r²SCAN": 11.04, "PBEsol": 10.39, "LAK": 11.29}, {"member": "Ir(111)", "note": "A whole layer of the conductor is 2.22 Å thick.", "r²SCAN": 4.88, "PBEsol": 4.9, "LAK": 4.95, "PBEsol+SOC": 5.09}, {"member": "IrAl(110)", "note": "A whole layer of the conductor is 2.12 Å thick. Its own record has a doubt."}, {"member": "Mo(110)", "note": "A whole layer of the conductor is 2.23 Å thick.", "r²SCAN": 7.67, "PBEsol": 7.62, "LAK": 7.84}, {"member": "NiAl(110)", "note": "A whole layer of the conductor is 2.02 Å thick.", "r²SCAN": 9.07, "PBEsol": 8.7, "LAK": 9.34}, {"member": "NiSi(010)", "note": "A whole layer of the conductor is 1.67 Å thick. Its two samples' drift_lost differs by 0.05.", "r²SCAN": 19.27, "PBEsol": 19.33, "LAK": 19.19}, {"member": "NiSi2(111), ending in Si that lies 0.78 Å above the next layer, of Ni", "note": "A whole layer of the conductor is 3.11 Å thick. Its two samples' drift_lost differs by 0.07.", "r²SCAN": 20.97, "PBEsol": 19.84, "LAK": 21.97}, {"member": "Rh(111)", "note": "A whole layer of the conductor is 2.19 Å thick.", "r²SCAN": 4.56, "PBEsol": 4.53, "LAK": 4.68}, {"member": "RhAl(110)", "note": "A whole layer of the conductor is 2.11 Å thick. Its own record has a doubt."}, {"member": "Ru(0001)", "note": "A whole layer of the conductor is 2.13 Å thick.", "r²SCAN": 5.05, "PBEsol": 5.1, "LAK": 5.0}, {"member": "RuAl(110)", "note": "A whole layer of the conductor is 2.11 Å thick. Its two samples' drift_lost differs by 0.07.", "r²SCAN": 7.89, "PBEsol": 7.94, "LAK": 8.03}, {"member": "TiSi2(001)", "note": "A whole layer of the conductor is 2.13 Å thick. In this cell the flat bare face is reconstructed, with its outermost atoms 0.16 Å rms off the crystal's period. It may differ in another cell or when warm. Its own record has a further doubt.", "r²SCAN": 11.88, "PBEsol": 12.06, "LAK": 11.89}, {"member": "W(110)", "note": "A whole layer of the conductor is 2.24 Å thick.", "r²SCAN": 9.89, "PBEsol": 9.48, "LAK": 10.93, "PBEsol+SOC": 11.24}]}]}